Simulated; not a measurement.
{"formula": "TaW2Fe9", "space_group": "R-3m", "property": "Bader charges", "method": {"name": "r²SCAN, with Bader's analysis of the density", "program": "our DFT code", "known_error": "In our tests on over 100 crystals, our DFT code's and VASP's mean charges of an element differed by 0.01 e in the median, and by about 0.3 e at most, in perchlorates, where our DFT code's match a calculation with all the electrons."}, "notes": ["Sites are numbered by element in the order of the structure's list, and are given only where an element's atoms differ by 0.05 e or more.", "A Bader charge is not an oxidation state: in a salt it's usually smaller, and in an alloy it also counts how the atoms share the space.", "Our own script averages the atoms' charges, and gives any maximum of the density on a bond between two like atoms of a non-metal or metalloid to those atoms.", "Electrons between the atoms, as in an electride, count as an atom's unless the density has a maximum there.", "The values leave out spin–orbit coupling.", "The remaining notes are on the crystal's structure and ground state.", "r²SCAN puts the magnetic metals Cr, Fe and Co too low in energy beside many of their compounds, so one that has been made can seem unstable, most of all where that element is among its competing phases.", "r²SCAN can give a metal moments that are too large, or that the real one lacks, and can choose the wrong order."], "structure": {"cell": {"a": 4.763, "c": 23.577}, "sites": [["Ta", "3a", 0, 0, 0], ["W", "6c", 0, 0, 0.1472], ["Fe", "3b", 0, 0, 0.5], ["Fe", "6c", 0, 0, 0.3329], ["Fe", "18h", 0.1653, 0.8347, 0.2483]], "relaxed_in": "r²SCAN", "starting_structure": "a calculated one from the Alexandria database"}, "values": {"mean_charges_e": {"Ta": 1.19, "W": 0.24, "Fe": -0.19}, "charges_of_unlike_sites_e": {"Fe1": -0.13, "Fe2": -0.34, "Fe3": -0.14}, "mean_basin_volumes_Å3": {"Ta": 15.7, "W": 16.6, "Fe": 11.7}}, "ground_state": {"method": "r²SCAN", "program": "our DFT code", "energy_above_hull_meV_per_atom": 198, "magnetic_order": "ferrimagnetic"}, "run_times": {"this_property": ["Our DFT code, r²SCAN single point with Bader charges (12 atoms, 784 k-points, spin-polarised): 76 s on 16 vCPUs (Intel Xeon)."]}}